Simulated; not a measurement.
{"reaction": "Sc(vinyl)3 → ScH(vinyl)2 + C2H2", "what": "β-Hydride elimination from vinyl in trivinylscandium, in the gas", "ligands": {"vinyl": "vinyl"}, "about": "Each species is calculated as one uncharged molecule in vacuum, in its lowest form found, whatever its form in a real solid, liquid or vapour. Molecules are chosen to fill series, and some have never been made.", "series": ["β-Hydride elimination from vinyl in M(vinyl)3, in the gas", "β-Hydride elimination from X in ScX3, in the gas"], "method": {"program": "The DFT code, in Gaussian basis sets, with all electrons and scalar relativity (X2C).", "structures": "Shapes, conformers and spins were searched with the learned potential OrbMol-v2. The lowest few of each spin were then relaxed in PBE0-D3(BJ), which also gave the harmonic vibrations. That used x2c-TZVPPall on C and H, and the energies' basis on other atoms.", "energies": "Single points on those structures, each with a search for lower electronic states, in x2c-TZVPPall (quadruple zeta from K on) with added diffuse functions, and with no counterpoise correction. Open shells are unrestricted, and so is a singlet where that lowers it. Each species has the spin that is lowest in ωB97M-V, which is the main method. ωB97M(2) is a double hybrid.", "CCSD(T)": "On restricted Hartree–Fock orbitals, in x2c-TZVPPall, plus MP2's change on going to x2c-QZVPPall with added diffuse functions. Hf to Hg instead have cc-pwCVTZ-PP and cc-pwCVQZ-PP, with core potentials. The valence is correlated, with any shells just under it, and the rest is frozen. It isn't extrapolated to a complete basis.", "thermal_terms": "An ideal gas at 1 bar, of rigid rotors with PBE0-D3(BJ)'s unscaled harmonic vibrations. The entropy of modes under about 100 cm⁻¹ is damped by Grimme's formula. Only one conformer counts, so entropies and free energies of floppy molecules are rough. All the methods share these terms, and the spin–orbit shift.", "charges_and_bond_orders": "Intrinsic charges and spin populations come from the DFT code's own form of intrinsic atomic orbitals, and bond orders are Wiberg–Mayer indices in similar orbitals.", "spin_orbit_coupling": "Only degenerate radicals' first-order lowering is counted, from their PBE0 orbitals, or for a free atom from the DFT code's built-in PBE atom."}, "check_against_measurements": "This kind of step is unchecked, as the check had no such case. On 16 measured enthalpies of reductive elimination (of H2, CH4, SiH4 or a halogen, mostly from groups 13 and 14), ωB97M-V is off by a mean of 11 kJ/mol (3.7%), and passes the marks that were set beforehand.", "check_of_the_search": "Of 139 random reactions that were searched again, with 2.5 times the effort and other random starts, 0 of 263 species and 2 of 32 saddles came out over 4 kJ/mol lower. The largest fall in a barrier was 41 kJ/mol (13%). The reaction enthalpies moved by a mean of 0.1 kJ/mol (0.04%). That leaves out 1 whose repeat hadn't ended.", "products_less_reactants": {"enthalpy_at_298_K_kJ_per_mol": {"ωB97M-V": 193.0, "PBE0-D3(BJ)": 212.2, "r²SCAN-D4": 210.5, "ωB97M(2)": 193.4, "CCSD(T)": 195.4}, "agreement": "The 5 values agree on its sign. They span 19 kJ/mol, or 10% of ωB97M-V's.", "its_parts_kJ_per_mol": {"ωB97M-V electronic energy": 210.7, "spin–orbit shift": 0.0, "PBE0-D3(BJ) zero-point energy": -20.0, "heating to 298 K": 2.4}, "PBE0-D3(BJ)_entropy_at_298_K_J_per_mol_K": 136, "ωB97M-V_Gibbs_energy_at_1_bar_kJ_per_mol": {"298 K": 153, "500 K": 123, "700 K": 94}, "D3(BJ)_dispersion's_part_of_PBE0's_value_kJ_per_mol": 9.3}, "barrier": {"path": "One step, in the reactant's spin, in which a hydrogen moves from the ligand's β carbon to the centre, through a four-membered ring. No other mechanism was searched, and one may be faster.", "search": "It's the lowest found in 48 tries with the learned potential OrbMol-v2, refined in PBE0-D3(BJ). Only the potential's own saddle, which lies close by, was followed downhill to both sides.", "check_against_measurements": "This reaction counts as unchecked, as the check had too few cases like it. A check on 9 measured activation energies (of β-hydride elimination from alkyls of B, Al and Ga, and of the decay of SiH4, Si2H6 and GeH4) missed its marks, as only 5 gave a saddle in PBE0. With ωB97M-V added for such saddles, 9 of the same cases give one, and ωB97M-V is off by a mean of 10 kJ/mol (6.3%), and most on Si2H6, whose saddle lies under its products. Its changes between like molecules are 83% off, and too few are clear for a verdict.", "notes": ["In enthalpy the saddle lies below the separate products, so parting those takes more than this barrier."], "from_the_separate_reactants_to_the_saddle_without_tunnelling": {"enthalpy_at_298_K_kJ_per_mol": {"ωB97M-V": 148.7, "PBE0-D3(BJ)": 156.6, "r²SCAN-D4": 151.3, "ωB97M(2)": 148.3, "CCSD(T)": 147.3}, "agreement": "The 5 values agree on its sign. They span 9 kJ/mol, or 6% of ωB97M-V's.", "its_parts_kJ_per_mol": {"ωB97M-V electronic energy": 165.8, "spin–orbit shift": 0.0, "PBE0-D3(BJ) zero-point energy": -17.4, "heating to 298 K": 0.2}, "PBE0-D3(BJ)_entropy_at_298_K_J_per_mol_K": -5, "ωB97M-V_Gibbs_energy_at_1_bar_kJ_per_mol": {"298 K": 150, "500 K": 150, "700 K": 150}, "D3(BJ)_dispersion's_part_of_PBE0's_value_kJ_per_mol": -0.6}, "saddle_in_PBE0-D3(BJ)": {"imaginary_wavenumber_cm⁻¹": 369, "breaking": [{"bond": "C–H", "length_Å": 2.082, "order": 0.16}, {"bond": "Sc–C", "length_Å": 2.426, "order": 0.26}], "forming": [{"bond": "Sc–H", "length_Å": 1.862, "order": 0.57}], "moving_hydrogen's_intrinsic_charge_e": -0.36, "centre's_intrinsic_charge_e": 1.16, "atoms_Å": "Sc 0.000 0.000 0.000; C 1.763 -1.217 -1.441; C 2.132 -0.096 -1.153; H 1.659 -2.210 -1.811; H -0.107 -1.729 -0.683; H 2.597 0.852 -0.991; C -0.350 -0.764 2.299; C 0.472 0.260 2.071; H -0.673 -1.170 3.256; H -0.787 -1.368 1.466; H 0.888 0.785 2.927; C -2.103 0.669 -1.059; C -1.112 1.555 -0.962; H -3.116 0.827 -1.424; H -1.963 -0.407 -0.788; H -1.305 2.578 -1.273"}}, "rates": {"method": "Transition-state theory for this one path, with no tunnelling or recrossing. It's capped where the step or its reverse would outrun the collisions of hard spheres 5 Å across. It's the forward rate alone, in the high-pressure limit, so a small molecule at a reactor's pressure can be far slower, and a surface far faster. The rates aren't checked against measurements, and an error of 10 kJ/mol changes one 8-fold at 300 °C. The methods share their entropies, whose error can be tenfold too, and isn't in the spread.", "200 °C": {"log10_of_the_rate_per_s": {"ωB97M-V": -4.1, "PBE0-D3(BJ)": -6.2, "r²SCAN-D4": -6.0, "ωB97M(2)": -4.2, "CCSD(T)": -4.4}, "spread_across_methods_in_powers_of_ten": 2.1, "in_ωB97M-V": {"set_by": "the products' parting", "ΔH_kJ_per_mol": 194, "log10_of_the_prefactor_of_exp(−ΔH/RT)_per_s": 17.2}}, "300 °C": {"log10_of_the_rate_per_s": {"ωB97M-V": -0.6, "PBE0-D3(BJ)": -2.1, "r²SCAN-D4": -2.0, "ωB97M(2)": -0.6, "CCSD(T)": -0.6}, "spread_across_methods_in_powers_of_ten": 1.5, "in_ωB97M-V": {"set_by": "the saddle", "ΔH_kJ_per_mol": 150, "log10_of_the_prefactor_of_exp(−ΔH/RT)_per_s": 13.0}}, "400 °C": {"log10_of_the_rate_per_s": {"ωB97M-V": 1.5, "PBE0-D3(BJ)": 0.8, "r²SCAN-D4": 0.9, "ωB97M(2)": 1.5, "CCSD(T)": 1.6}, "spread_across_methods_in_powers_of_ten": 0.8, "in_ωB97M-V": {"set_by": "the saddle", "ΔH_kJ_per_mol": 150, "log10_of_the_prefactor_of_exp(−ΔH/RT)_per_s": 13.1}}}, "species": [{"species": "Sc(vinyl)3", "name": "trivinylscandium", "formula": "C6H9Sc", "spin": "singlet", "starts_relaxed": {"by the learned potential": 48, "by DFT, until clearly higher": 1}, "in_PBE0-D3(BJ)": {"bonds_to_the_centre": [{"ligand": "vinyl", "count": 3, "distances_Å": {"Sc–C": 2.141}, "bond_order": 0.7, "relaxed_force_constant_N_per_m": 195, "ligand's_intrinsic_charge_e": -0.41}], "angles_degrees": {"C–Sc–C": [120, 121]}, "centre's_charge_e": {"intrinsic": 1.23, "Bader": 1.88}, "dipole_moment_D": 0.56, "highest_filled_level_eV": -6.95, "orbital_gap_eV": 5.79, "zero_point_energy_kJ_per_mol": 318.3, "entropy_at_298_K_J_per_mol_K": 417, "strongest_harmonic_infrared_bands_[cm⁻¹,km/mol]": [[575, 151], [584, 93], [891, 72], [923, 76], [2837, 108]], "atoms_Å": "Sc 0.000 0.000 0.000; C 0.770 -1.707 -1.595; C 1.576 -0.697 -1.270; H 0.999 -2.588 -2.191; H -0.304 -1.729 -1.291; H 2.601 -0.726 -1.630; C -0.798 -0.984 2.108; C 0.193 -0.093 2.130; H -1.184 -1.584 2.931; H -1.389 -1.189 1.183; H 0.701 0.083 3.074; C -1.065 1.883 -1.181; C -1.784 0.806 -0.867; H -1.415 2.826 -1.596; H 0.044 1.910 -1.072; H -2.856 0.841 -1.036"}}, {"species": "ScH(vinyl)2", "name": "hydridodivinylscandium", "formula": "C4H7Sc", "spin": "singlet", "starts_relaxed": {"by the learned potential": 32, "by DFT, until clearly higher": 3}, "in_PBE0-D3(BJ)": {"bonds_to_the_centre": [{"ligand": "H", "count": 1, "distances_Å": {"Sc–H": 1.841}, "bond_order": 0.74, "relaxed_force_constant_N_per_m": 130, "ligand's_intrinsic_charge_e": -0.43}, {"ligand": "vinyl", "count": 2, "distances_Å": {"Sc–C": 2.128}, "bond_order": 0.73, "relaxed_force_constant_N_per_m": 206, "ligand's_intrinsic_charge_e": -0.39}], "angles_degrees": {"C–Sc–C": [122], "C–Sc–H": [118]}, "centre's_charge_e": {"intrinsic": 1.22, "Bader": 1.88}, "dipole_moment_D": 1.38, "highest_filled_level_eV": -7.03, "orbital_gap_eV": 5.42, "zero_point_energy_kJ_per_mol": 226.8, "entropy_at_298_K_J_per_mol_K": 353, "strongest_harmonic_infrared_bands_[cm⁻¹,km/mol]": [[270, 98], [331, 157], [639, 293], [947, 76], [1513, 420]], "atoms_Å": "Sc 0.000 0.000 0.000; H 0.466 -0.480 1.715; C 0.742 -2.106 -0.985; C 1.000 -0.960 -1.615; H 0.350 -2.130 0.061; H 0.903 -3.121 -1.345; H 1.420 -1.000 -2.615; C -2.378 0.218 0.509; C -1.787 1.122 -0.274; H -1.791 -0.541 1.080; H -3.438 0.115 0.732; H -2.406 1.862 -0.773"}}, {"species": "C2H2", "name": "acetylene", "formula": "C2H2", "smiles": "C#C", "spin": "singlet"}], "run_times": ["search over shapes, conformers and spins, with the learned potential OrbMol-v2, 3 runs (4 to 16 atoms): 14 to 168 s each on 4 vCPUs (AMD EPYC).", "PBE0-D3(BJ) relaxations and vibrations, in the DFT code (16 atoms): 163 s on 8 vCPUs (AMD EPYC).", "single points in four functionals, with PBE0's charges and bond orders, in the DFT code, 2 runs (16 atoms): 106 to 108 s each on 8 vCPUs (AMD EPYC).", "PBE0-D3(BJ) relaxations and vibrations, in the DFT code, 2 runs (4 to 12 atoms): 8 to 296 s each on 4 vCPUs (AMD EPYC).", "single points in four functionals, with PBE0's charges and bond orders, in the DFT code, 2 runs (4 to 12 atoms): 18 to 101 s each on 4 vCPUs (AMD EPYC).", "CCSD(T) in a triple-zeta basis, and MP2 in a quadruple-zeta one, in the DFT code, 3 runs (12 to 16 atoms): 50 to 227 s each on 16 vCPUs (AMD EPYC).", "CCSD(T) in a triple-zeta basis, and MP2 in a quadruple-zeta one, in the DFT code (4 atoms): 8 s on 4 vCPUs (AMD EPYC).", "search for the saddle point, with the learned potential OrbMol-v2 (16 atoms): 538 s on 4 vCPUs (AMD EPYC).", "PBE0-D3(BJ) saddle search and vibrations, in the DFT code (16 atoms): 144 s on 8 vCPUs (AMD EPYC)."]}